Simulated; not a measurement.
{"formula": "ZrRhGa5", "space_group": "P4/mmm", "property": "Bader charges", "method": {"name": "r²SCAN, with Bader's analysis of the density", "program": "our DFT code", "known_error": "In our tests on over 100 crystals, our DFT code's and VASP's mean charges of an element differed by 0.01 e in the median, and by about 0.3 e at most, in perchlorates, where our DFT code's match a calculation with all the electrons."}, "notes": ["Sites are numbered by element in the order of the structure's list, and are given only where an element's atoms differ by 0.05 e or more.", "A Bader charge is not an oxidation state: in a salt it's usually smaller, and in an alloy it also counts how the atoms share the space.", "Our own script averages the atoms' charges, and gives any maximum of the density on a bond between two like atoms of a non-metal or metalloid to those atoms.", "Electrons between the atoms, as in an electride, count as an atom's unless the density has a maximum there."], "structure": {"cell": {"a": 4.199, "c": 6.677}, "sites": [["Zr", "1a", 0, 0, 0], ["Rh", "1b", 0, 0, 0.5], ["Ga", "1c", 0.5, 0.5, 0], ["Ga", "4i", 0, 0.5, 0.2951]], "relaxed_in": "r²SCAN", "starting_structure": "a calculated one, made by putting other elements into a structure from the Materials Project or the Crystallography Open Database and relaxing it with the learned potential PET-OMat"}, "values": {"mean_charges_e": {"Zr": 1.35, "Rh": -1.05, "Ga": -0.06}, "charges_of_unlike_sites_e": {"Ga1": -0.46, "Ga2": 0.04}, "mean_basin_volumes_Å3": {"Zr": 14.8, "Rh": 18.9, "Ga": 16.8}}, "ground_state": {"method": "r²SCAN", "program": "our DFT code", "energy_above_hull_meV_per_atom": 0, "magnetic_order": "none"}, "run_times": {"this_property": ["Our DFT code, r²SCAN single point with Bader charges (7 atoms, 720 k-points): 23 s on 4 vCPUs (AMD EPYC)."]}}